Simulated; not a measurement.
{"formula": "BaCa2Ti2O7", "space_group": "I4/mmm", "property": "lattice thermal conductivity", "of": {"temperature_K": 300}, "method": {"name": "harmonic phonons by finite displacements in r²SCAN", "program": "Our DFT code for the forces and phonopy 4.13 for the interpolation, with our own scripts for the force constants and sums", "known_error": "In our tests of r²SCAN, 11 of 136 crystals with a measured structure had an imaginary mode, and in 7 crystals whose lowest mode was at 20i to 73i cm⁻¹, VASP's lay within 9 cm⁻¹ of it."}, "notes": ["Wavevectors q are in the reciprocal axes of the conventional cell.", "The remaining notes are on the crystal's structure and ground state.", "The gap in r²SCAN is typically 20 to 30% too narrow, by our tests."], "caution": "Some of these results are doubtful; see the notes after them.", "values": {"conductivity_W_per_m_K": null}, "structure": {"cell": {"a": 3.914, "c": 19.777}, "sites": [["Ba", "2a", 0, 0, 0], ["Ca", "4e", 0, 0, 0.1855], ["Ti", "4e", 0, 0, 0.3945], ["O", "2b", 0, 0, 0.5], ["O", "4e", 0, 0, 0.2989], ["O", "8g", 0, 0.5, 0.1052]], "relaxed_in": "r²SCAN", "starting_structure": "a calculated one, made by putting other elements into a structure from the Materials Project or the Crystallography Open Database and relaxing it with the learned potential PET-OMat"}, "ground_state": {"method": "r²SCAN", "program": "our DFT code", "energy_above_hull_meV_per_atom": 26, "magnetic_order": "none"}, "notes_on_the_results": {"notes": ["No conductivity was calculated, since the Boltzmann equation needs every phonon to be real.", "There are imaginary modes at 3 of the 4 wavevectors that were calculated. The lowest calculated mode is 111i cm⁻¹ at q = (1/2, 1/2, 0). It has 73% of its kinetic energy on O and 27% on Ca, and moves the atoms mostly perpendicular to c. O moves furthest. So the crystal would distort at 0 K, unless zero-point motion prevents it. Heat can make such a structure stable, which harmonic phonons can't show."]}, "run_times": {"this_property": ["Our DFT code, r²SCAN single point (12 atoms, 200 k-points): 12 s on 4 vCPUs (AMD EPYC).", "Our DFT code, r²SCAN single point, 37 runs: from 7 s (12 atoms, 200 k-points) to 29 s (24 atoms, 100 k-points) on 16 vCPUs (AMD EPYC), summing to 9.8 min.", "Our DFT code, r²SCAN DFPT permittivity and Born charges with their ground state (12 atoms, 100 k-points, further k-points of its own for the field's response): 11 s on 16 vCPUs (AMD EPYC).", "phonopy, phonon spectrum and thermal properties from given force constants (12 atoms): 3 s on 4 vCPUs (AMD EPYC).", "phonopy, phonon density of states from given force constants (12 atoms): 2 s on 4 vCPUs (AMD EPYC).", "Together these used 2.7 vCPU-hours."]}}